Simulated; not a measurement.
{"formula": "LaPd2Au3", "space_group": "Imm2", "property": "electric field gradients and quadrupole couplings", "method": {"name": "r²SCAN", "program": "our DFT code", "known_error": "These runs use's own PAW data, which differ from the ground state's."}, "notes": ["The gradients are for atoms at rest. Vzz is the tensor's principal value of largest size. A coupling is the size of eQVzz/h, for the isotope's tabulated quadrupole moment Q (Stone, IAEA, INDC(NDS)-0833, 2021). A site's number counts its element's sites in the structure's order.", "Spin–orbit coupling is left out, which can move the gradients at and beside Au. In our tests it moved some heavy elements' by next to nothing, and Bi's in Bi₂Se₃ by over half."], "caution": "Some of these results are doubtful; see the notes after them.", "values": {"sites": {"La": {"Vzz_1e21_V_per_m2": 0.38, "asymmetry": 0.33, "isotope": "139La", "quadrupole_coupling_size_MHz": 1.87, "highest_NQR_line_MHz": 0.397}, "Pd": {"Vzz_1e21_V_per_m2": -10.5, "asymmetry": 0.03, "isotope": "105Pd", "quadrupole_coupling_size_MHz": 168, "highest_NQR_line_MHz": 50.4}, "Au1": {"Vzz_1e21_V_per_m2": 2.01, "asymmetry": 0.62, "Vzz_axis": "along b", "isotope": "197Au", "quadrupole_coupling_size_MHz": 26.6, "highest_NQR_line_MHz": 14.1}, "Au2": {"Vzz_1e21_V_per_m2": -35.3, "asymmetry": 0.0, "Vzz_axis": "at 36° to its shortest bond (to Au)", "isotope": "197Au", "quadrupole_coupling_size_MHz": 467, "highest_NQR_line_MHz": 234}}}, "structure": {"cell": {"a": 5.442, "b": 5.542, "c": 7.691}, "sites": [["La", "2a", 0, 0, 0], ["Pd", "4d", 0, 0.2493, 0.3712], ["Au", "2b", 0, 0.5, 0.7461], ["Au", "4c", 0.2491, 0, 0.6196]], "relaxed_in": "r²SCAN", "starting_structure": "a guess, made by putting other elements into another crystal's structure, and relaxing or resizing it with learned potentials"}, "ground_state": {"method": "r²SCAN", "program": "our DFT code", "energy_above_hull_meV_per_atom": 0, "magnetic_order": "none"}, "notes_on_the_results": {"notes": ["By Löwdin's projections in our DFT code, Au1's d orbitals hold 9.75 electrons, and dxy + dx²−y² − (dxz + dyz)/2 − dz² is −0.01, with z along the axis of Vzz; Au2's d orbitals hold 9.66 electrons, and dxy + dx²−y² − (dxz + dyz)/2 − dz² is +0.03, with z along the axis of Vzz. These counts move charge from anions to cations, so they compare only between sites with like neighbours, and to about 0.03 electron. A positive imbalance makes Vzz more positive, but uneven p orbitals, which aren't counted, often outweigh it.", "The gradient at Pd is what is left of large parts that cancel. In our repeats of gradients over 0.3 × 10²¹ V/m² that passed our other checks, our DFT code's and VASP's sizes differed by over a quarter at 3 of 36 sites of Pd.", "The gradient at Au1 and Au2 is less sure than the known error says. Those of linear gold(I) were 11 to 38% too small, and those of square-planar gold(III) up to 1.9 mm/s off, most of all where the measured one is near zero.", "At La and Pd, a coarser mesh of k-points may change the gradient by up to a quarter, or by 0.04 × 10²¹ V/m² where it is small."]}, "run_times": {"this_property": ["Our DFT code, r²SCAN single point with electric field gradients (6 atoms, 15×15×15 k-mesh): 96 s on 4 vCPUs (Intel Xeon).", "Our DFT code, r²SCAN single point with electric field gradients on a coarser k-mesh as a check (6 atoms, 1,536 k-points): 1.7 min on 4 vCPUs (Intel Xeon).", "Our DFT code, r²SCAN single point (6 atoms, 9×9×9 k-mesh): 46 s on 4 vCPUs (AMD EPYC).", "Together these used 16 vCPU-minutes."]}}